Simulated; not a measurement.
{"formula": "NiRh3Zn4", "space_group": "P4/mmm", "property": "electric field gradients and quadrupole couplings", "method": {"name": "r²SCAN", "program": "our DFT code", "known_error": "In our tests on 74 crystals, 83 quadrupole couplings of various elements lay typically 10% from the measured ones, and within 25% four times in five, though small ones can be far off."}, "notes": ["The gradients are for atoms at rest. Vzz is the tensor's principal value of largest size. A coupling is the size of eQVzz/h, for the isotope's tabulated quadrupole moment Q (Stone, IAEA, INDC(NDS)-0833, 2021). A site's number counts its element's sites in the structure's order.", "The gradient at Ni is less sure than the known error says. In our repeats of gradients over 0.3 × 10²¹ V/m² that passed our other checks, our DFT code's and VASP's sizes differed by over a quarter at 17 of 48 sites of Ni and 12 of 44 of Ir, against 4% of all others."], "caution": "Some of these results are doubtful; see the notes after them.", "values": {"sites": {"Ni": {"Vzz_1e21_V_per_m2": -2.02, "asymmetry": 0.0, "isotope": "61Ni", "quadrupole_coupling_size_MHz": 7.92, "highest_NQR_line_MHz": 3.96}, "Rh1": {"Vzz_1e21_V_per_m2": null}, "Rh2": {"Vzz_1e21_V_per_m2": 0.65, "asymmetry": 0.0}, "Zn1": {"Vzz_1e21_V_per_m2": 0.31, "asymmetry": 0.0, "Vzz_axis": "along c (towards a neighbouring Zn)", "isotope": "67Zn", "quadrupole_coupling_size_MHz": 0.91, "highest_NQR_line_MHz": 0.273}, "Zn2": {"Vzz_1e21_V_per_m2": -0.11, "asymmetry": 0.0, "Vzz_axis": "along c", "isotope": "67Zn", "quadrupole_coupling_size_MHz": 0.323, "highest_NQR_line_MHz": 0.097}}}, "structure": {"cell": {"a": 2.969, "c": 11.689}, "sites": [["Ni", "1a", 0, 0, 0], ["Rh", "1b", 0, 0, 0.5], ["Rh", "2g", 0, 0, 0.2418], ["Zn", "2h", 0.5, 0.5, 0.1163], ["Zn", "2h", 0.5, 0.5, 0.3715]], "relaxed_in": "r²SCAN", "starting_structure": "a calculated one from the Alexandria database"}, "ground_state": {"method": "r²SCAN", "program": "our DFT code", "energy_above_hull_meV_per_atom": 5, "magnetic_order": "none"}, "notes_on_the_results": {"notes": ["In 10²¹ V/m², Vzz comes out as +0.39 (asymmetry 0.00) at Rh1. That isn't given as a value, since it changes much with the k-points.", "At Zn2, a coarser mesh of k-points changes the gradient by 36%.", "At Ni and Rh2, a coarser mesh of k-points may change the gradient by up to a quarter, or by 0.04 × 10²¹ V/m² where it is small."]}, "run_times": {"this_property": ["Our DFT code, r²SCAN single point with electric field gradients (8 atoms, 3,920 k-points): 21 s on 16 vCPUs (AMD EPYC).", "Our DFT code, r²SCAN single point with electric field gradients (8 atoms, 1,800 k-points): 31 s on 4 vCPUs (AMD EPYC).", "Together these used 7.7 vCPU-minutes."]}}